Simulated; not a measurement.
{"formula": "Cs2YbBrCl3", "space_group": "I4mm", "property": "effective masses", "method": {"name": "r²SCAN+rVV10 without spin–orbit coupling or phonons, as the bare bands' conductivity masses, averaged over each edge's carriers at 300 K", "program": "The DFT code and BoltzTraP2 26.3.1"}, "notes": ["A carrier's mass is the harmonic mean over directions.", "The distance to the next band is the least at one k-point, among the states within 0.1 eV of the edge.", "A density-of-states mass gives the effective density of states at 300 K, and can lie under the conductivity mass where a band isn't parabolic.", "Spin–orbit coupling on its heavy atoms can change the masses markedly.", "Values are capped at 50 mₑ. A heavier mass is only rough, and the interpolation's noise can make it far too light.", "The remaining notes are on the crystal's structure and ground state.", "r²SCAN binds trivalent Yb too weakly, by about 0.6 eV for each Yb atom beyond its usual error, and divalent YbCl₂ by 0.4, in our tests against measurement.", "r²SCAN puts ytterbium's filled 4f states too high, so the real gap may be much wider than r²SCAN's.", "With spin–orbit coupling a gap in r²SCAN+rVV10 is usually too narrow, so it needn't be nearer the real one than the gap without."], "caution": "Some of these results are doubtful; see the notes after them.", "values": {"electron_mass_mₑ": 0.41, "electron_masses_by_direction_mₑ": {"in the ab plane": 0.4, "along c": 0.43}, "electron_density_of_states_mass_mₑ": 0.4, "effective_density_of_conduction_states_at_300_K_per_cm3": 6.3e+18, "conduction_bottom_at": "Γ", "distance_to_the_next_conduction_band_eV": 0.34, "hole_mass_mₑ": "over 50", "hole_masses_by_direction_mₑ": {"in the ab plane": 35, "along c": "over 50"}, "hole_density_of_states_mass_mₑ": 42, "effective_density_of_valence_states_at_300_K_per_cm3": 6.9e+21, "valence_top_at": "Γ", "distance_to_the_next_valence_band_eV": 0.0}, "structure": {"cell": {"a": 5.339, "c": 17.509}, "sites": [["Cs", "2a", 0, 0, 0], ["Cs", "2a", 0, 0, 0.2816], ["Yb", "2a", 0, 0, 0.6343], ["Br", "2a", 0, 0, 0.7998], ["Cl", "2a", 0, 0, 0.4804], ["Cl", "4b", 0, 0.5, 0.1381]], "relaxed_in": "r²SCAN+rVV10", "starting_structure": "a calculated one from the Open Quantum Materials Database"}, "ground_state": {"method": "r²SCAN+rVV10", "program": "dft", "energy_above_hull_meV_per_atom": 10, "magnetic_order": "none"}, "notes_on_the_results": {"notes": ["Holes, whose edge lies at Γ: 35.2 mₑ in the ab plane and 2400 along c, with a harmonic mean of 52. Their density-of-states mass, with all bands and valleys, is 42.1 mₑ. Three bands meet at the edge, to within 5 meV.", "The gap of these bands, 0.78 eV, is well under HSE06's, 2.89, so their edges may be other states than the real ones, or have other shapes.", "r²SCAN+rVV10 puts ytterbium's filled 4f states too high, so the holes here may be theirs where a real crystal's aren't."], "on_the_method": {"known_error": "We have no test on bands as narrow as its holes', whose masses depend strongly on the functional, and whose real carriers often hop as small polarons."}}, "run_times": {"this_property": ["r²SCAN+rVV10 single point with band energies, 4 runs (7 atoms, 100 k-points): from 18 s (bands at 30 k-points) to 29 s (bands at 49 k-points) on 4 vCPUs (Intel Xeon), summing to 90 s.", "r²SCAN+rVV10 single point with band energies, 2 runs (7 atoms, 100 k-points, bands at 320 k-points): 21 to 23 s each on 16 vCPUs (Intel Xeon).", "BoltzTraP2, band interpolation and Boltzmann transport (7 atoms, 9 bands, 117 irreducible k-points): 11 s on 4 vCPUs (AMD EPYC).", "Together these used 18 vCPU-minutes."]}}